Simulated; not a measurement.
{"formula": "IrPt3Si4", "space_group": "Pm", "property": "optical response and colour of a metal", "method": {"name": "r²SCAN", "program": "dft", "known_error": "In our tests on 21 metals, its reflectance near 633 nm missed the measured one by 4 percentage points in the median, but by 19 to 28 in copper, TiN and AuAl₂, and in an earlier test by 38 in VN."}, "notes": ["The spectrum is that of independent particles, without local fields or spin–orbit coupling. The free electrons' damping isn't calculated, but taken as 0.1 eV. The transitions between bands are smeared by 0.1 eV, and their lifetimes, which would smooth peaks and dips, are left out.", "A reflectance is a flat surface's at normal incidence, and the colour is that of its mirror reflection in daylight. They and ε are means over polarisations. The film is free-standing and has that mean ε, and the sunlight is AM1.5G. The sphere is far smaller than the wavelength, and a value for a range is a mean over photon energy.", "The lowest plasmon is taken as the first energy at which ε₁ rises through zero with an ε₂ under 2, or under 5 if that zero is sharp. The strongest peak of energy loss can lie far higher. Over 8 eV ε₁ often grazes zero, so the plasmon can be many eV wide, and another zero could have counted. Its energy hasn't been tested against measurement."], "values": {"unscreened_plasma_energy_of_free_electrons_eV": 4.0, "least_unscreened_plasma_energy_over_polarisations_eV": 3.26, "polarisation_of_plasmon_and_onset": "in the direction in which the crystal conducts best", "lowest_plasmon_eV": 20.55, "interband_onset_eV": null, "reflectance_percent": {"450 nm": 45, "550 nm": 43, "633 nm": 42, "650 nm": 41}, "permittivity_at_633_nm": {"ε1": 13, "ε2": 12}, "interband_ε2": {"0.5 eV": 29, "0.75 eV": 8.2, "1 eV": 5.6, "1.25 eV": 6.4, "1.5 eV": 8.6, "2 eV": 12, "3 eV": 16, "5 eV": 14}, "colour_CIELAB": {"L*": 71, "a*": 0, "b*": -2, "C*": 2}, "sunlight_absorbed_by_an_opaque_piece_percent": 55, "daylight_through_a_10_nm_film_percent": 30, "width_of_hyperbolic_range_eV": 0.01, "absorption_of_a_small_sphere_in_water_um2_per_um3": {"400 to 700 nm": 8.6, "700 to 1350 nm": 6.1}, "mean_interband_ε2_from_800_to_2500_nm": 9.1}, "structure": {"cell": {"a": 5.508, "b": 3.592, "c": 5.987, "beta": 90.37}, "sites": [["Ir", "1a", 0, 0, 0], ["Pt", "1a", 0.4996, 0, 0.1073], ["Pt", "1b", 0.4899, 0.5, 0.4989], ["Pt", "1b", 0.9918, 0.5, 0.6089], ["Si", "1a", 0.3135, 0, 0.7239], ["Si", "1a", 0.8245, 0, 0.3797], ["Si", "1b", 0.1668, 0.5, 0.2174], ["Si", "1b", 0.6853, 0.5, 0.8905]], "relaxed_in": "r²SCAN", "starting_structure": "a guess, made by putting other elements into another crystal's structure, and relaxing or resizing it with learned potentials"}, "ground_state": {"method": "r²SCAN", "program": "dft", "energy_above_hull_meV_per_atom": 0, "magnetic_order": "none"}, "notes_on_the_results": {"notes": ["The free electrons' plasma energy is 4.00 eV (4.9 along b, 3.7 along a and 3.3 along c). The plasmon is given for light polarised in the direction in which the crystal conducts best. That polarisation's ε₁ first rises through zero at 1.24 eV, but with an ε₂ of 8.0 that is too damped to count as a plasmon. The lowest zero that is sharp, or has little loss, is the plasmon at 20.55 eV.", "Up to 8 eV, the mean ε₂ of the transitions between bands has local peaks of 16 at 3.3 eV and 14 at 5.0 eV. For light polarised in the direction in which the crystal conducts best, the ε₂ of the transitions between bands is already over 1 at 0.3 eV, the lowest energy that is looked at, so no onset is given. A clear window, in which it stays under 1 just above the plasmon, is looked for only where the plasmon lies under 5 eV.", "At 633 nm, depending on the polarisation, the reflectance runs from 39 to 46%, a contrast of 7 points.", "Between 0.5 and 5 eV, a small sphere of it in water absorbs with its most prominent peak at 0.86 eV, where its cross-section for each volume is 10 μm² per μm³ and ε is −2.7 + 4.5i for the polarisation that absorbs most. By 5 eV that cross-section has risen further, to 34. The sphere's plasmon needs ε₁ near −3.5 and a small ε₂.", "From 6.27 eV to 7.81 eV, ε₁ is negative for one polarisation and positive for another, and that is the widest of several such stretches. But to count as hyperbolic it has to be larger in size than ε₂ in both, and no such range is 0.05 eV wide. Within that stretch it comes nearest at 6.76 eV, where ε is −0.80 + 9.3i at 25° from a and 0.82 + 8.3i along b."]}, "run_times": {"this_property": ["r²SCAN single point with independent-particle optics (8 atoms, 480 k-points, 240-point k-mesh for the optics, 101 bands, k·p interpolation between the k-points): 99 s on 4 vCPUs (AMD EPYC)."]}}